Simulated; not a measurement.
{"formula": "K3CrPu2S6", "space_group": "C2/m", "property": "refractive index and optical absorption", "method": {"name": "r²SCAN by independent particles, moved to HSE06's gap, without excitons, local fields, phonons or spin–orbit coupling", "program": "dft", "known_error": "We have no test on magnets, and in our tests on 54 other crystals with direct gaps over 1.2 eV, it missed the refractive index measured below the gap by 3% on average."}, "notes": ["Spin–orbit coupling, which is left out, splits a partly filled f shell, and may change the gap and this spectrum markedly.", "HSE06 can open a false gap in a magnetic chalcogenide, pnictide or intermetallic compound of V, Cr, Fe, Co or Ni that is really a metal, or make a real gap far too wide: in one of our tests three times the measured one.", "The onsets share the error of HSE06's gap. We have no test on such magnets, and in our tests on four magnetic dioxides of actinides HSE06 missed the measured gap by 0.3 eV on average.", "The remaining notes are on the crystal's structure and ground state.", "A partly filled 5f shell has several states in r²SCAN, and a calculation can end in one that is up to 0.1 eV per atom above the lowest, with another gap and another ranking of the magnetic orders.", "r²SCAN puts the filled 5f levels of plutonium too high and the empty ones too low, so the real gap may be much wider than r²SCAN's.", "The ground state's two gaps alone don't show whether spin–orbit coupling has inverted the bands.", "r²SCAN can choose the wrong magnetic order, or give one to a crystal that really has none."], "caution": "Some of these results are doubtful; see the notes after them.", "structure": {"cell": {"a": 6.973, "b": 11.926, "c": 7.623, "beta": 107.84}, "sites": [["K", "2a", 0, 0, 0], ["K", "4g", 0, 0.3308, 0], ["Cr", "2d", 0, 0.5, 0.5], ["Pu", "4h", 0, 0.1672, 0.5], ["S", "4i", 0.2619, 0, 0.6928], ["S", "8j", 0.2175, 0.3473, 0.6959]], "relaxed_in": "r²SCAN", "starting_structure": "a calculated one from the Alexandria database"}, "values": {"refractive_index_at_long_wavelengths": 2.37, "electronic_permittivity": 5.63, "refractive_index_at_589_nm": 2.76, "refractive_index_at_589_nm_by_polarisation": {"perpendicular to the ab plane": 2.25, "along a": 2.41, "along b": 3.63}, "birefringence_at_long_wavelengths": 0.391, "birefringence_at_589_nm": 1.374, "abbe_number": null, "onset_of_direct_absorption_at_1_per_μm_eV": 1.73, "onset_above_band_gap_eV": 0.12, "onset_of_direct_absorption_at_10_per_μm_eV": 1.98, "direct_absorption_at_589_nm_per_μm": 14, "efficiency_of_an_ideal_solar_cell_0.5_μm_thick_by_direct_absorption_percent": 26.1}, "ground_state": {"method": "r²SCAN", "program": "dft", "energy_above_hull_meV_per_atom": 55, "magnetic_order": "ferromagnetic", "kind_of_order_is_decided_in_this_method": false}, "notes_on_the_results": {"notes": ["Every transition is moved up by 1.19 eV, which makes the least direct gap 1.65 eV, as in HSE06. The band gap in HSE06 is 1.61 eV, and without phonons nothing is absorbed between the two.", "The transition across r²SCAN's least direct gap, at Γ, is weak: its Kane energy 2|p|²/m is 0.06 eV, as a mean over polarisations. No transition at that point up to 3.0 eV higher has a mean Kane energy of 1 eV.", "Some polarisation reaches 1 per μm at 1.66 eV, and at 1.98 eV all of them do, a spread of 0.32 eV. The first polarisation lies along a and the last nearly perpendicular to the ab plane, 86° apart.", "Up to 9 eV, the mean ε₂, smoothed by 0.1 eV, has peaks of 3.6 at 2.1 eV, 3.3 at 4.0 eV and 5.1 at 5.1 eV.", "Light of 589 nm lies above the direct gap, so the index there is the real part of a complex one, which we haven't tested and which can change fast with the wavelength. The mean index doesn't rise from 656 nm to 486, where it is 2.93 and 2.14, so it has no Abbe number.", "The mean indices, the absorption, its onsets and the efficiency are from n and k averaged over the three principal polarisations, whose permittivities are the eigenvalues of the complex tensor. The electronic permittivity is the mean of those eigenvalues in the static limit, and so needn't be the mean index squared. At 589 nm the three polarisations have indices of 2.25, 2.41 and 3.63, and coefficients 4πk/λ of 0.87, 11 and 30 per μm. The onsets that are given for single polarisations are for linear ones, which needn't be these. Where the polarisations differ much, a real film or powder can be far from their mean, depending on its grains' size and orientation.", "Sunlight (AM1.5G) offers 25.2 mA/cm² above the band gap of 1.61 eV, of which a film 500 nm thick on a mirror, with no reflection at its front, absorbs 21.8. With only the radiative loss of a perfect absorber with that gap, a film's efficiency would be 26.1%. That is as uncertain as the absorption near the edge.", "The shift exceeds the gap that it corrects, so the strength of the absorption near the edge is uncertain. Where that absorption is strong, the index is uncertain too, even at long wavelengths. In a magnet one shift for all transitions is crude, and those within an ion's own shell, which colour many such crystals, are missing. With Pu, spin–orbit coupling could lower the edge by anything from almost nothing to about 1.2 eV, and no value from this spectrum is corrected for that. If p, d or f levels of Pu form a band edge, spin–orbit coupling mixes them, which can brighten a weak or forbidden transition, though not one that parity forbids, and can shrink the spread between polarisations. r²SCAN misplaces the f levels of Pu, so the transitions from or to them are unreliable.", "The remaining notes are on the crystal's structure and ground state.", "The ground state's moments on plutonium are the spins alone, without the orbital moments that spin–orbit coupling brings. The real moments on plutonium, and their order, may be quite different, or they may vanish.", "The magnetic order is undecided, since the lowest states are too close to rank with confidence.", "The gap depends on the order: in r²SCAN and on the same k-points, another state, with opposed spins and no net moment, has a gap that is 0.06 eV wider."]}, "run_times": {"this_property": ["HSE06 single point with band energies, 2 runs (12 atoms, 3×3×3 k-mesh, bands at 7 k-points, spin-polarised): 3.2 to 5.1 min each on 16 vCPUs.", "PBEsol+U single point, 3 runs (12 atoms, 12 k-points, spin-polarised): 7 to 26 s each on 4 vCPUs (AMD EPYC), summing to 48 s.", "PBEsol+U search for the lowest filling of the orbitals (12 atoms, 12 k-points, spin-polarised, light settings): 47 s on 4 vCPUs (AMD EPYC).", "r²SCAN single point with independent-particle optics, 2 runs (12 atoms, 192 k-points, spin-polarised): 1.7 min (1 k-point for the optics, 45 empty bands) and 9.9 min (85 empty bands, k·p interpolation between the k-points) on 16 vCPUs (Intel Xeon).", "Together these used 5.4 vCPU-hours."]}}